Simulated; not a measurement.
{"formula": "AgOsOCl4", "space_group": "P-1", "property": "electric field gradients and quadrupole couplings", "method": {"name": "r²SCAN+rVV10", "program": "dft", "known_error": "These runs use the DFT code's usual PAW data, as the ground state did."}, "notes": ["The gradients are for atoms at rest. Vzz is the tensor's principal value of largest size. A coupling is the size of eQVzz/h, for the isotope's tabulated quadrupole moment Q (Stone, IAEA, INDC(NDS)-0833, 2021). A site's number counts its element's sites in the structure's order.", "Spin–orbit coupling is left out, which can move the gradients at and beside Os. In our tests it moved some heavy elements' by next to nothing, and Bi's in Bi₂Se₃ by over half.", "The gradients are those of the magnetic state, whose order, uneven filling of the orbitals or slight distortion can give a site a gradient or an asymmetry that the structure's symmetry forbids. Where it makes a site's atoms differ, the largest is given. An NQR line leaves out the hyperfine field of that order, which would split it.", "The remaining notes are on the crystal's structure and ground state.", "Without a U, r²SCAN+rVV10 can turn an insulating oxide or halide with moments into a metal.", "r²SCAN+rVV10 can give a metal moments that are too large, or that the real one lacks, and can choose the wrong order."], "caution": "Some of these results are doubtful; see the notes after them.", "structure": {"cell": {"a": 6.696, "b": 7.177, "c": 7.275, "alpha": 70.16, "beta": 82.73, "gamma": 68.55}, "sites": [["Ag", "2i", 0.4358, 0.1853, 0.1957], ["Os", "1a", 0, 0, 0], ["Os", "1b", 0, 0, 0.5], ["O", "2i", 0.0015, 0.9959, 0.2504], ["Cl", "2i", 0.0757, 0.3125, 0.3771], ["Cl", "2i", 0.2467, 0.1814, 0.9061], ["Cl", "2i", 0.2921, 0.6796, 0.0664], ["Cl", "2i", 0.3723, 0.8064, 0.5192]], "relaxed_in": "r²SCAN+rVV10", "starting_structure": "a guess, made by putting other elements into another crystal's structure, and relaxing or resizing it with learned potentials"}, "values": {"sites": {"Ag": {"Vzz_1e21_V_per_m2": -3.37, "asymmetry": 0.25}, "Os1": {"Vzz_1e21_V_per_m2": -16.5, "asymmetry": 0.15, "Vzz_axis": "towards a neighbouring O", "isotope": "189Os", "quadrupole_coupling_size_MHz": 343, "highest_NQR_line_MHz": 172}, "Os2": {"Vzz_1e21_V_per_m2": -18.4, "asymmetry": 0.46, "Vzz_axis": "towards a neighbouring O", "isotope": "189Os", "quadrupole_coupling_size_MHz": 382, "highest_NQR_line_MHz": 198}, "O": {"Vzz_1e21_V_per_m2": 1.61, "asymmetry": 0.21, "isotope": "17O", "quadrupole_coupling_size_MHz": 0.994, "highest_NQR_line_MHz": 0.295}, "Cl1": {"Vzz_1e21_V_per_m2": 16.7, "asymmetry": 0.81, "isotope": "35Cl", "quadrupole_coupling_size_MHz": 33.0, "highest_NQR_line_MHz": 18.2}, "Cl2": {"Vzz_1e21_V_per_m2": 17.0, "asymmetry": 0.62, "isotope": "35Cl", "quadrupole_coupling_size_MHz": 33.6, "highest_NQR_line_MHz": 17.9}, "Cl3": {"Vzz_1e21_V_per_m2": 18.1, "asymmetry": 0.6, "isotope": "35Cl", "quadrupole_coupling_size_MHz": 35.7, "highest_NQR_line_MHz": 18.9}, "Cl4": {"Vzz_1e21_V_per_m2": 17.4, "asymmetry": 0.55, "isotope": "35Cl", "quadrupole_coupling_size_MHz": 34.4, "highest_NQR_line_MHz": 18.1}}}, "ground_state": {"method": "r²SCAN+rVV10", "program": "dft", "energy_above_hull_meV_per_atom": 0, "magnetic_order": "ferromagnetic", "kind_of_order_is_decided_in_this_method": false}, "notes_on_the_results": {"notes": ["By Löwdin's projections in the DFT code, Os1's d orbitals hold 6.17 electrons, and dxy + dx²−y² − (dxz + dyz)/2 − dz² is +0.73, with z along the axis of Vzz; Os2's d orbitals hold 6.16 electrons, and dxy + dx²−y² − (dxz + dyz)/2 − dz² is +0.62, with z along the axis of Vzz. These counts move charge from anions to cations, so they compare only between sites with like neighbours, and to about 0.03 electron. A positive imbalance makes Vzz more positive, but uneven p orbitals, which aren't counted, often outweigh it.", "At Ag, O, Cl1, Cl2, Cl3 and Cl4, a coarser mesh of k-points may change the gradient by up to a quarter, or by 0.04 × 10²¹ V/m² where it is small.", "We haven't compared a gradient at Os1 and Os2 with measurement, so the known error doesn't cover it.", "Where the asymmetry is near 1, Vzz's sign and axis say little.", "The remaining notes are on the crystal's structure and ground state.", "The crystal's relaxation began in space group Cm with 7 atoms in the primitive cell, and didn't keep that symmetry.", "The magnetic order is undecided, since the runs disagree on how the lowest states rank."]}, "run_times": {"this_property": ["r²SCAN+rVV10 single point with electric field gradients (14 atoms, 640 k-points, spin-polarised): 3.4 min on 16 vCPUs (Intel Xeon).", "r²SCAN+rVV10 single point with electric field gradients on a coarser k-mesh as a check (14 atoms, 336 k-points, spin-polarised): 2.4 min on 16 vCPUs (Intel Xeon).", "r²SCAN+rVV10 single point (14 atoms, 384 k-points, spin-polarised): 4.8 min on 16 vCPUs (Intel Xeon).", "Together these used 2.8 vCPU-hours."]}}